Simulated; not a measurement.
{"subject": "Diffusion of one Ru adatom on Ir(110)", "series": ["Adatoms on Ir(110), in which the adatom changes", "Ru adatoms on metals' fcc (110) faces, in which the substrate's metal changes"], "substrate": "The cell has Ir₈₄ and one adatom, in 10.83 × 11.49 Å at 90°, and is 23.6 Å high. It was cut from the fcc crystal (a = 3.830 Å in PBEsol), with close-packed rows along x, and its lowest 36 atoms are held. The clean slab was relaxed in each semilocal method, also from one random shake, which found nothing lower by over 0.02 eV. No other reconstruction was tried, whatever the real face does.", "method": {"PBEsol": "Plane-wave PAW in the DFT code, with a cutoff of 420 eV (the middle of a smooth one), 3 × 3 k-points centred on Γ, Gaussian smearing of 0.15 eV extrapolated to zero, and a dipole correction. Spin is collinear, with a free moment. Each site and saddle is converged to 0.03 eV/Å on DFT's own forces, and each saddle's DFT curvature along its path is negative or nearly zero, unless a doubt says otherwise. Forces had an SCF tolerance of 1e-6 eV an atom, which is looser than the default. Each energy had the default, and the program's search for lower electronic states. In a magnetic slab that search keeps the order of the slab's moments.", "r²SCAN+rVV10": "Converged in the same way at its own lattice constant (+0.1%), with a cutoff of 570 eV. PBEsol's points didn't give its barriers, so it had a search of its own, from those paths.", "RPBE": "Converged in the same way at its own lattice constant (+1.5%), with a cutoff of 420 eV. Its points began at PBEsol's, and it had no search of its own for other sites or paths.", "search": "The learned potential PET-MAD-S v1.6.0, corrected to this case's 29 PBEsol points, proposed the structures. From 9 unlike places it found 1 site and traced 2 paths between sites, and 2 exchanges with one surface atom, of which DFT followed the lowest if it came within about 0.6 eV of the hops. Every energy here is DFT's, but which sites a saddle joins, and the stability of each point in other directions, rest on that corrected potential.", "left_out": "The energies have no zero-point or thermal part, and no spin–orbit coupling. The cell is neutral, and the surface has no defects but those named."}, "known_errors": ["Against 87 measured barriers on flat faces, mostly of metals, r²SCAN+rVV10's median error is 26% (0.08 eV), more often too high than too low, which misses our mark of 20%. Between cases that share an adatom or a substrate and differ by over 0.1 eV, it has the right order in 169 of 186 pairs, with a mean error of 47% of the mean difference. The measurements have errors too, and those of different laboratories sometimes differ severalfold. On the 67 that all three have, the median errors are 25% in r²SCAN+rVV10, 26% in PBEsol and 19% in RPBE.", "Against 26 measured adsorption energies of metal atoms, nearly all on metals, r²SCAN+rVV10's median error is 26% (0.53 eV; always guessing the measured median gives 15%), and it binds too strongly in 21. That misses our mark of 10%.", "A harder search from other starts, begun on another potential, was made for 24 random cases of this sort. It changed none of 31 barriers by over 0.03 eV, and 2 more had a value in only one of the searches. Rearranged structures are only met by chance, and it met one over 0.1 eV below the usual search's lowest in 1 of those cases. In one its lowest site was 1.6 eV (20%) higher.", "In 15 random cases on flat metals, two more layers with a finer k-mesh and more vacuum changed barriers by a mean of 0.01 eV (2% of their mean size) and at most 0.03 eV, and adsorption energies by a mean of 0.04 eV (1% or less of their mean size) and at most 0.14 eV. In 1 case the larger cell gave no barrier. In one more the two cells' lowest sites were unlike structures, 2.8 eV apart.", "In 11 random cases on flat metals, a wider cell changed barriers by a mean of 0.01 eV (3% of their mean size) and at most 0.07 eV, and adsorption energies by a mean of 0.04 eV (1% of their mean size) and at most 0.11 eV. In one more the two cells' lowest sites were unlike structures, 1.1 eV apart."], "meanings": "An adsorption energy is from the clean slab and the free atom, and is negative where the atom binds. A barrier for hopping is the highest saddle on the lowest route that was found from the adatom's lowest site to a copy of it, less that site's energy. A structure counts as rearranged, and not as a site, if an atom of the slab has left its place, or if the adatom lies over 2 Å below where it would touch the slab from above (by covalent radii). In an exchange the adatom takes a surface atom's place, and that atom becomes the adatom. Its barrier also counts from the lowest site.", "doubts": ["Some of these results are doubtful; see the notes after them."], "energies_eV": {"barrier for hopping, in the easiest direction": {"PBEsol": 0.798, "r²SCAN+rVV10": 0.919, "RPBE": 0.735}, "barrier for hopping, in any other direction": {"PBEsol": 1.7, "r²SCAN+rVV10": 1.644, "RPBE": 1.376}, "barrier for exchange with a surface atom": {"PBEsol": 1.1, "r²SCAN+rVV10": 1.128, "RPBE": 0.971}, "adsorption energy": {"PBEsol": -6.965, "r²SCAN+rVV10": -6.147, "RPBE": -5.361}}, "agreement_between_methods": ["The barrier for hopping spans 0.184 eV among these 3 methods, or 23% of their mean size.", "The adsorption energy spans 1.604 eV among these 3 methods, or 26% of their mean size.", "Of the easiest hop and exchange, the easiest hop is lower in PBEsol, r²SCAN+rVV10 and RPBE.", "They agree on the sign of each energy that more than one of them gives."], "rates_per_second": {"about": "At 25, 100, 250 and 400 °C, for crossing one copy of that saddle from the site that its barrier counts from, by transition-state theory with no tunnelling or recrossing. Every method takes PBEsol's prefactors, which treat the adatom alone, on a held slab, as a quantum harmonic oscillator. The prefactors haven't been checked against measurements, and an error of 0.1 eV in a barrier changes a rate 49-fold at 25 °C and 5.6-fold at 400 °C.", "hopping, in the easiest direction": {"prefactor": "1.1e12, 1.1e12, 1.1e12, 1.1e12 (from vibrations of 1.7, 3.3 and 6.4 THz at the site, and 5.6 and 5.9 THz across the saddle)", "PBEsol": "3.6e-2, 1.8e1, 2.3e4, 1.2e6", "r²SCAN+rVV10": "3.2e-4, 4.3e-1, 1.6e3, 1.5e5", "RPBE": "4.1e-1, 1.3e2, 9.2e4, 3.5e6", "fastest_over_slowest": "1.3e3, 3.1e2, 59, 24"}, "hopping, in any other direction": {"prefactor": "1.2e12, 1.2e12, 1.2e12, 1.2e12 (from vibrations of 1.7, 3.3 and 6.4 THz at the site, and 4.8 and 6.4 THz across the saddle)", "PBEsol": "2.2e-17, 1.3e-11, 5.0e-5, 2.3e-1", "r²SCAN+rVV10": "1.9e-16, 7.5e-11, 1.7e-4, 5.9e-1", "RPBE": "6.6e-12, 3.1e-7, 6.7e-2, 6.0e1", "fastest_over_slowest": "3.0e5, 2.4e4, 1.3e3, 2.7e2"}, "exchange with a surface atom": {"prefactor": "1.1e12, 1.1e12, 1.1e12, 1.1e12 (assumed to be that for hopping in the easiest direction, so these rates may be tenfold off or more)", "PBEsol": "2.8e-7, 1.5e-3, 2.8e1, 6.5e3", "r²SCAN+rVV10": "9.4e-8, 6.4e-4, 1.5e1, 4.0e3", "RPBE": "4.3e-5, 8.5e-2, 4.9e2, 6.0e4", "fastest_over_slowest": "4.5e2, 1.3e2, 33, 15"}}, "routes_in_PBEsol": {"barrier for hopping, in the easiest direction": "The route runs along the close-packed rows. On the corrected potential the route has 1 move, of 2.7 Å, and advances by (-2.7, 0.0) Å.", "barrier for hopping, in any other direction": "The route runs across the close-packed rows. On the corrected potential the route has 1 move, of 3.8 Å, and advances by (0.0, -3.8) Å.", "barrier for exchange with a surface atom": "On the corrected potential the Ir atom that is pushed out ends 4.7 Å from where the adatom was, across the close-packed rows."}, "sites_and_saddles_in_PBEsol": {"lowest site": {"place": "a hollow of the trough", "nearest_neighbours_A": "1 Ir at 2.50, 2 Ir at 2.59, 1 Ir at 2.60, 1 Ir at 2.61", "height_over_the_clean_slab's_outermost_atom_A": 1.25, "most_displaced_atom_of_the_slab": "Ir, by 0.08 Å", "adatom's_Bader_charge_e": 0.19, "adatom's_Hirshfeld_moment_muB": 0.85, "cell's_moment_muB": 1.26, "change_in_the_work_function_eV": -0.18, "atoms_around_the_adatom_A": "Ru 0.00 0.00 0.00; Ir -0.01 0.00 -2.50; Ir 1.35 1.85 -1.21; Ir 1.35 -1.86 -1.21; Ir -1.38 1.85 -1.21; Ir -1.37 -1.86 -1.21; Ir 2.73 0.00 -2.46; Ir -2.75 0.00 -2.45"}, "saddle of the hop in the easiest direction": {"energy_over_the_lowest_site_eV": 0.798, "place": "a long bridge, in the trough", "nearest_neighbours_A": "2 Ir at 2.38, 2 Ir at 2.70", "height_over_the_clean_slab's_outermost_atom_A": 1.23, "most_displaced_atom_of_the_slab": "Ir, by 0.13 Å", "adatom's_Bader_charge_e": 0.22, "adatom's_Hirshfeld_moment_muB": 0.0, "change_in_the_work_function_eV": -0.26, "adatom's_rough_share_of_the_motion_along_the_path": 0.97, "atoms_around_the_adatom_A": "Ru 0.00 0.00 0.00; Ir 0.00 2.04 -1.22; Ir 0.00 -2.04 -1.22; Ir -1.34 0.00 -2.34; Ir 1.34 0.00 -2.34; Ir -2.73 1.94 -1.20; Ir -2.73 -1.94 -1.20; Ir 2.73 1.94 -1.20; Ir 2.73 -1.94 -1.20"}, "saddle of the hop in another direction": {"energy_over_the_lowest_site_eV": 1.7, "place": "a short bridge, on a row", "nearest_neighbours_A": "2 Ir at 2.30", "height_over_the_clean_slab's_outermost_atom_A": 1.79, "most_displaced_atom_of_the_slab": "Ir, by 0.16 Å", "adatom's_Bader_charge_e": 0.15, "adatom's_Hirshfeld_moment_muB": 0.63, "cell's_moment_muB": 0.7, "change_in_the_work_function_eV": -0.46, "adatom's_rough_share_of_the_motion_along_the_path": 0.99, "atoms_around_the_adatom_A": "Ru 0.00 0.00 0.00; Ir 1.51 -0.01 -1.73; Ir -1.51 -0.01 -1.73; Ir 0.00 1.89 -2.97; Ir 0.00 -1.90 -2.97; Ir 1.35 3.83 -1.78; Ir -1.35 3.83 -1.78; Ir 1.35 -3.84 -1.78; Ir -1.35 -3.84 -1.78; Ir 2.72 1.92 -2.96; Ir -2.72 1.92 -2.96; Ir -2.72 -1.93 -2.96; Ir 2.72 -1.93 -2.96; Ir 4.09 -0.01 -1.80; Ir -4.09 -0.01 -1.80"}, "saddle of the exchange": {"energy_over_the_lowest_site_eV": 1.1, "nearest_neighbours_A": "1 Ir at 2.35, 1 Ir at 2.48, 1 Ir at 2.54, 1 Ir at 2.64", "height_over_the_clean_slab's_outermost_atom_A": 0.54, "most_displaced_atom_of_the_slab": "Ir, by 1.82 Å, with its neighbours 1 Ru at 2.35, 1 Ir at 2.44, 1 Ir at 2.57, 1 Ir at 2.65 Å", "adatom's_Bader_charge_e": 0.27, "adatom's_Hirshfeld_moment_muB": 0.31, "cell's_moment_muB": 0.38, "change_in_the_work_function_eV": 0.03, "adatom's_rough_share_of_the_motion_along_the_path": 0.68, "atoms_around_the_adatom_A": "Ru 0.00 0.00 0.00; Ir -1.04 -2.07 0.40; Ir 1.09 1.25 -1.85; Ir 2.40 -0.62 -0.54; Ir -1.66 1.17 -1.69; Ir -0.30 3.06 -0.52; Ir -0.32 -0.69 -3.10; Ir -3.06 -0.77 -0.50; Ir 1.02 -2.59 -1.70; Ir -1.72 -2.65 -1.88; Ir 2.41 3.13 -0.53; Ir 2.38 -0.70 -3.15"}, "end of the exchange": {"nearest_neighbours_A": "1 Ir at 2.60, 1 Ir at 2.61, 1 Ir at 2.62, 1 Ir at 2.63, 1 Ir at 2.64, 1 Ir at 2.65, 1 Ir at 2.70, 1 Ir at 2.73", "height_over_the_clean_slab's_outermost_atom_A": 0.03, "most_displaced_atom_of_the_slab": "Ir, by 2.67 Å, with its neighbours 1 Ir at 2.51, 1 Ir at 2.60, 1 Ir at 2.61, 1 Ru at 2.61, 1 Ir at 2.62 Å", "place": "in the place of the atom that it pushed out", "adatom's_Bader_charge_e": 0.29, "adatom's_Hirshfeld_moment_muB": 0.0, "change_in_the_work_function_eV": -0.08, "atoms_around_the_adatom_A": "Ru 0.00 0.00 0.00; Ir 1.37 -1.84 -1.23; Ir -1.38 -1.84 1.22; Ir -1.36 -1.84 -1.29; Ir -0.01 0.07 -2.63; Ir 1.33 1.96 -1.18; Ir -1.36 1.94 -1.18; Ir 2.70 0.06 -0.03; Ir -2.73 0.02 0.01; Ir 0.00 -3.71 0.02; Ir 2.70 0.07 -2.64; Ir -2.72 0.07 -2.65; Ir -0.01 3.89 -0.03"}}, "in_the_other_searches": {"r²SCAN+rVV10": {"lowest site": {"place": "a hollow of the trough", "nearest_neighbours_A": "1 Ir at 2.53, 1 Ir at 2.63, 2 Ir at 2.64, 1 Ir at 2.65", "size_of_the_adatom's_moment_muB": 2.07}, "saddle of the easiest hop": {"place": "a long bridge, in the trough", "nearest_neighbours_A": "2 Ir at 2.41, 2 Ir at 2.82", "size_of_the_adatom's_moment_muB": 2.07}}}, "clean_surface": {"work_function_eV": {"PBEsol": 5.07, "r²SCAN+rVV10": 5.05, "RPBE": 4.83}, "top_layer's_d_band_centre_from_the_Fermi_level_eV": {"PBEsol": {"Ir": -2.09}}, "largest_Hirshfeld_moment_of_an_atom_muB": {"PBEsol": 0.0, "r²SCAN+rVV10": 0.41, "RPBE": 0.0}}, "free_atom": {"moment_muB": {"PBEsol": 4.0, "r²SCAN+rVV10": 4.0, "RPBE": 4.0}}, "notes_on_the_results": {"doubts": ["For the saddle of the hop in the easiest direction and clean slab, the program warned in r²SCAN+rVV10 that it couldn't confirm the electronic state as the lowest.", "The methods give the adatom unlike spins at its lowest site, with 0.8 μB in PBEsol, 2.1 μB in r²SCAN+rVV10 and 1.4 μB in RPBE.", "The clean slab is magnetic in r²SCAN+rVV10 (up to 0.41 μB on an atom), but not in PBEsol and RPBE. That magnetism may be an error of the functional, which its values then carry."]}, "run_times": ["r²SCAN+rVV10 relaxation of a bulk metal in the DFT code (1 atoms): 12 s on 8 vCPUs (AMD EPYC).", "r²SCAN+rVV10 relaxation of a clean slab (84 atoms): 2,723 s on 16 vCPUs (AMD EPYC).", "PBEsol relaxation of a bulk metal in the DFT code (1 atoms): 8 s on 8 vCPUs (AMD EPYC).", "PBEsol relaxation of a clean slab, 2 runs (84 atoms): 101 to 340 s each on 16 vCPUs (AMD EPYC).", "search for sites and paths on the learned potential PET-MAD-S v1.6.0 (85 atoms): 297 s on 8 vCPUs (AMD EPYC).", "PBEsol single points that steer the search in the DFT code, 5 runs (85 atoms): 166 to 822 s each on 16 vCPUs (AMD EPYC, Intel Xeon).", "search for sites and paths on the learned potential PET-MAD-S v1.6.0, corrected to the DFT points so far, 9 runs (85 atoms): 214 to 720 s each on 8 vCPUs (AMD EPYC, Intel Xeon).", "PBEsol points that settle a minimum, and its search for lower states, in the DFT code, 2 runs (85 atoms): 631 to 704 s each on 16 vCPUs (AMD EPYC, Intel Xeon).", "PBEsol points that settle a saddle, and its search for lower states, in the DFT code, 4 runs (85 atoms): 1,203 to 2,540 s each on 16 vCPUs (AMD EPYC, Intel Xeon).", "PBEsol single point of a clean slab, with the search for lower states, in the DFT code (84 atoms): 331 s on 16 vCPUs (AMD EPYC).", "PBEsol states of a free atom in the DFT code (1 atoms): 14 s on 8 vCPUs (AMD EPYC).", "PBEsol single points for the adatom's vibrations in the DFT code, 3 runs (85 atoms): 326 to 2,033 s each on 16 vCPUs (Intel Xeon).", "r²SCAN+rVV10 single point of a clean slab, with the search for lower states, in the DFT code (84 atoms): 2,561 s on 16 vCPUs (AMD EPYC).", "r²SCAN+rVV10 states of a free atom in the DFT code (1 atoms): 60 s on 8 vCPUs (AMD EPYC).", "r²SCAN+rVV10 points that settle a minimum, and its search for lower states, in the DFT code (85 atoms): 5,336 s on 16 vCPUs (Intel Xeon).", "r²SCAN+rVV10 points that settle a saddle, and its search for lower states, in the DFT code, 3 runs (85 atoms): 3,100 to 4,729 s each on 16 vCPUs (AMD EPYC, Intel Xeon).", "RPBE relaxation of a bulk metal in the DFT code (1 atoms): 9 s on 8 vCPUs (AMD EPYC).", "RPBE relaxation of a clean slab, 2 runs (84 atoms): 121 to 388 s each on 16 vCPUs (AMD EPYC).", "RPBE single point of a clean slab, with the search for lower states, in the DFT code (84 atoms): 353 s on 16 vCPUs (AMD EPYC).", "RPBE states of a free atom in the DFT code (1 atoms): 16 s on 8 vCPUs (AMD EPYC).", "RPBE points that settle a minimum, and its search for lower states, in the DFT code (85 atoms): 685 s on 16 vCPUs (Intel Xeon).", "RPBE points that settle a saddle, and its search for lower states, in the DFT code, 3 runs (85 atoms): 1,046 to 2,007 s each on 16 vCPUs (Intel Xeon).", "r²SCAN+rVV10 points that settle a saddle, and its search for lower states, in the DFT code (85 atoms): 221 s on one H100.", "r²SCAN+rVV10 single points that steer the search in the DFT code, 2 runs (85 atoms): 73 to 104 s each on one H100.", "r²SCAN+rVV10 points that settle a minimum, and its search for lower states, in the DFT code (85 atoms): 95 s on one H100.", "RPBE points that settle a saddle, and its search for lower states, in the DFT code (85 atoms): 78 s on one H100."]}